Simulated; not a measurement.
{"formula": "C10H16Ag2Br4N4", "space_group": "P2_1/c", "property": "orbital make-up of the electronic states", "method": {"name": "r²SCAN+rVV10, with Löwdin's projections of the states", "program": "our DFT code", "known_error": "In our tests on 61 crystals, our DFT code and VASP agreed within 0.05 eV on a centre and 1 point on a share nine times in ten, but another choice of orbitals often changes a share by 10 to 60% of itself, and typically moves a centre by 0.1 eV, or by 0.3 for an early metal's d and 0.7 for a metal's p."}, "notes": ["Our DFT code projects the states on free atoms' orbitals, made orthogonal by Löwdin's method, and our own script averages over energy, so counts and shares are approximate.", "A shell's centre is the mean energy of the middle 80% of its filled states, over all its element's atoms, and its marks are the means around their 10% and 90% points. Its count includes its share of the bonds, so a formally empty shell has one too.", "Energies are from the valence-band top, and states are counted down to −12 eV. A shell may have gaps between its marks, so its centre is a mean and needn't be a level. Weight in a distant band can pull a mark far out, and the centre too.", "The shares of the highest filled and the lowest empty state are means over any states that are degenerate with them. Those within 0.3 eV can differ, since a flatter band nearby can outweigh that state.", "The rest of the states lies in shells that aren't named, such as most elements' outer s, or in no orbital, as between the atoms. Most metals' empty p shells aren't projected on, so their neighbours' counts and shares take in part of that weight.", "These states are calculated without spin–orbit coupling, which would split Br 4p.", "The remaining notes are on the crystal's structure and ground state.", "r²SCAN+rVV10 puts Cu's and Ag's filled d levels too high, so such a compound's gap is typically 0.6 to 1.1 eV too narrow, and can close."], "caution": "Some of these results are doubtful; see the notes after them.", "structure": {"cell": {"a": 8.912, "b": 12.546, "c": 8.049, "beta": 103.83}, "sites": [["Ag", "4e", 0.0849, 0.1275, 0.0251], ["C", "4e", 0.0375, 0.5417, 0.954], ["C", "4e", 0.2202, 0.6578, 0.1572], ["C", "4e", 0.3208, 0.5101, 0.0805], ["C", "4e", 0.4346, 0.5639, 0.1913], ["C", "4e", 0.4502, 0.7334, 0.3598], ["N", "4e", 0.1885, 0.5705, 0.06], ["N", "4e", 0.3695, 0.6557, 0.2361], ["H", "4e", 0.0328, 0.1138, 0.5712], ["H", "4e", 0.054, 0.5107, 0.8328], ["H", "4e", 0.138, 0.7188, 0.1687], ["H", "4e", 0.3194, 0.0649, 0.5143], ["H", "4e", 0.4744, 0.698, 0.487], ["H", "4e", 0.3772, 0.6964, 0.8536], ["H", "4e", 0.4414, 0.2547, 0.1722], ["H", "4e", 0.4455, 0.0447, 0.2556], ["Br", "4e", 0.1836, 0.2334, 0.3217], ["Br", "4e", 0.2143, 0.5687, 0.5654]], "relaxed_in": "r²SCAN+rVV10", "starting_structure": "a measured one from the Crystallography Open Database"}, "values": {"filled_shells": {"Ag 4d": {"electrons_per_atom": 9.9, "centre_eV": -2.27, "lower_mark_eV": -3.4, "upper_mark_eV": -0.7}, "C 2p": {"electrons_per_atom": 2.8, "centre_eV": -6.45, "lower_mark_eV": -10.4, "upper_mark_eV": -2.3}, "N 2p": {"electrons_per_atom": 2.9, "centre_eV": -6.99, "lower_mark_eV": -11.4, "upper_mark_eV": -3.0}, "H 1s": {"electrons_per_atom": 0.7, "centre_eV": -6.94, "lower_mark_eV": -10.6, "upper_mark_eV": -4.5}, "Br 4p": {"electrons_per_atom": 5.6, "centre_eV": -1.96, "lower_mark_eV": -3.5, "upper_mark_eV": -0.5}}, "shares_within_0.3_eV_of_the_valence_band_top_percent": {"Br 4p": 59, "Ag 4d": 39, "the rest": 2}, "shares_within_0.3_eV_of_the_conduction_band_bottom_percent": {"C 2p": 48, "N 2p": 28, "H 1s": 4, "Br 4p": 3, "the rest": 17}, "shares_of_the_highest_filled_state_percent": {"Br 4p": 62, "Ag 4d": 36, "the rest": 1}, "shares_of_the_lowest_empty_state_percent": {"C 2p": 49, "N 2p": 28, "H 1s": 3, "Br 4p": 2, "the rest": 17}}, "ground_state": {"method": "r²SCAN+rVV10", "program": "our DFT code", "energy_above_hull_meV_per_atom": 219, "magnetic_order": "none"}, "notes_on_the_results": {"notes": ["What a shell has below the lowest energy that is counted, as in the 2s bands of N, O and F, is left out, so its count can be short. That limit may run through a band here, so the marks and centres of C 2p, N 2p and H 1s may depend on it."]}, "run_times": {"this_property": ["Our DFT code, r²SCAN+rVV10 single point with density of states (72 atoms, 36 k-points, 245-point k-mesh for the density of states): 2.6 min on 16 vCPUs (AMD EPYC)."]}}